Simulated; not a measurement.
{"formula": "KPrSiS4", "space_group": "P2_1", "property": "surface energy and band edges", "of": {"face": "(0 1 1)", "terminations": ["S, with K at 0.20 Å beneath it as cut", "K, with 2 S at 0.22 Å beneath it as cut"]}, "method": {"name": "r²SCAN+rVV10 on a slab", "program": "our DFT code"}, "notes": ["The slab's two sides differ, so its energy and stress are their means, and any pair of numbers is in the order of the terminations.", "The slab is bare and stoichiometric. A learned potential (PET-OMat) chose its cut.", "The remaining notes are on the crystal's structure and ground state.", "Pr is calculated as trivalent, with its 4f electrons held in the core, so their moment and levels are left out. Its PAW file is pslibrary's, regenerated with an added f projector that was set by agreement with VASP.", "The gap in r²SCAN+rVV10 is usually too narrow, but the 4f levels that are left out, above all Pr's and Tb's, can really lie inside a wide gap, and make the real one narrower still."], "caution": "Some of these results are doubtful; see the notes after them.", "structure": {"cell": {"a": 6.523, "b": 6.617, "c": 8.574, "beta": 107.72}, "sites": [["K", "2a", 0.2223, 0, 0.4324], ["Pr", "2a", 0.2706, 0.0132, 0.9487], ["Si", "2a", 0.2864, 0.4885, 0.1879], ["S", "2a", 0.0917, 0.4878, 0.3423], ["S", "2a", 0.1018, 0.456, 0.9367], ["S", "2a", 0.4834, 0.7506, 0.2221], ["S", "2a", 0.4847, 0.75, 0.7655]], "relaxed_in": "r²SCAN+rVV10", "starting_structure": "a calculated one from the Open Quantum Materials Database", "slab": {"atoms": 42, "thickness_A": 15.4, "surface_cell": {"a": 6.52, "b": 10.83, "gamma": 76.1}}}, "values": {"mean_surface_energy_J_per_m2": null, "ionisation_energy_eV": null, "electron_affinity_eV": null}, "ground_state": {"method": "r²SCAN+rVV10", "program": "our DFT code", "energy_above_hull_meV_per_atom": 0, "magnetic_order_without_4f_moments": "none"}, "notes_on_the_results": {"notes": ["As cut, the slab has an electric field inside, from a polar cut or from charge that passes between its sides, and it wasn't relaxed. Another termination of this face needn't have one. Such a field tilts a slab's levels, and makes its energy depend on its thickness. So its figures are unreliable, and none is given as a value.", "The cut breaks 8.8 K–S (3.24 to 3.52 Å) and 4.4 Pr–S (2.91 to 3.12 Å) bonds per nm², besides 1.5 Pr–S (3.84 Å) contacts, for the two new faces together."], "on_the_method": {"known_error": "None applies, since it gives no value."}}, "run_times": {"this_property": ["The learned potential PET-OMat, first guess at the structure, which DFT may not use (14 atoms): 11 s on 4 vCPUs (AMD EPYC).", "The learned potential PET-OMat, screening and relaxations of candidate slabs, 4 runs (at most 128 atoms): from 42 s (1 face) to 6.3 min (13 faces) on 16 vCPUs, summing to 11 min.", "Our DFT code, r²SCAN+rVV10 relaxation in a fixed cell, 6 runs (cell with vacuum): from 18 s (42 atoms, 9 k-points, 2 steps) to 88 s (112 atoms, 3 k-points, 6 steps) on 16 vCPUs (AMD EPYC), summing to 3.8 min.", "Our DFT code, r²SCAN+rVV10 single point, 10 runs: from 10 s (28 atoms, 20 k-points) to 62 s (112 atoms, 4 k-points, cell with vacuum) on 16 vCPUs (AMD EPYC), summing to 4.8 min.", "Our DFT code, r²SCAN+rVV10 single point, 6 runs: from 10 s (14 atoms, 48 k-points) to 27 s (28 atoms, 4 k-points, cell with vacuum) on 4 vCPUs (AMD EPYC), summing to 1.7 min.", "Our DFT code, r²SCAN+rVV10 single point with band energies, 3 runs (cell with vacuum): from 34 s (42 atoms, 12 k-points, bands at 14 k-points) to 3.0 min (112 atoms, 4 k-points, bands at 10 k-points) on 16 vCPUs (AMD EPYC), summing to 4.2 min.", "Our DFT code, r²SCAN+rVV10 single point with band energies (14 atoms, 24 k-points, bands at 1 k-point): 8 s on 4 vCPUs (AMD EPYC).", "Our DFT code, HSE06 single point with band energies (14 atoms, 24 k-points, bands at 3 k-points): 2.2 min on 16 vCPUs (AMD EPYC).", "Our DFT code, HSE06 single point, 2 runs (28 atoms, 4 k-points, cell with vacuum): 7.9 to 9.3 min each on 16 vCPUs (AMD EPYC).", "Our DFT code, HSE06 single point (70 atoms, 2 k-points, cell with vacuum): 39 min on 32 vCPUs (AMD EPYC).", "Together these used 32 vCPU-hours.", "These runs were for 5 cuts of its faces together."]}}